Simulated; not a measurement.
{"formula": "Ag3BO3", "space_group": "R-3c", "property": "point defect", "of": {"defect": "O vacancy"}, "method": {"name": "HSE06 supercell at one k-point, with the atoms held where r²SCAN left them after a search in PBEsol, and corrected for its size", "program": "VASP 6.6.1, with our DFT code for the band gap and the permittivities, and pydefect 0.10.1 for the correction", "known_error": "Seven anion vacancies' levels were 0.5 eV from measured ones on average."}, "notes": ["Charges from +2 to 0 were calculated, in a supercell of 56 atoms whose images lie 9.9 Å apart. There, at one mean-value k-point, away from Γ, VASP relaxed five defect structures with PBEsol, and then, with r²SCAN, the best at each charge that the defect held. A relaxation stops, often at its first step in the second functional, once it is predicted to gain under 4 meV more in the first or 8 meV in the second, and that gain is counted. One that runs out of steps may have up to 50 meV left. The size correction (after Kumagai and Oba) uses a static permittivity of 9.0 to 14.2 by axis.", "The remaining notes are on the crystal's structure and ground state.", "r²SCAN puts Cu's and Ag's filled d levels too high, so such a compound's gap is typically 0.8 to 1.5 eV too narrow, and can close."], "caution": "Some of these results are doubtful; see the notes after them.", "structure": {"cell": {"a": 9.93, "c": 13.399}, "sites": [["Ag", "36f", 0.0025, 0.4945, 0.1232], ["B", "12c", 0, 0, 0.1252], ["O", "36f", 0.0093, 0.143, 0.1247]], "relaxed_in": "r²SCAN", "starting_structure": "a measured one from the Crystallography Open Database"}, "values": {"host_band_gap_eV": 2.21, "stable_charges": [2, 0], "further_charges_may_be_stable": true, "transition_levels": [{"charges": "+2/0", "above_valence_band_eV": 1.02, "below_conduction_band_eV": 1.19}]}, "ground_state": {"method": "r²SCAN", "program": "our DFT code", "energy_above_hull_meV_per_atom": 0, "magnetic_order": "none"}, "notes_on_the_results": {"notes": ["VASP then ran HSE06 on three of the defect's structures and on the perfect cell, with the atoms held. Those are the states that were stable in r²SCAN or might become so, and the hybrid hasn't tested any other charge. The valence-band top is the perfect cell's highest level, moved by r²SCAN's step from its k-point to the true top, and the gap of 2.2 eV is HSE06's by our DFT code.", "As the Fermi level rises through the gap, the defect's charge goes from +2 to 0. (+2/0) lies 1.02 eV above the valence-band top and 1.19 eV below the conduction-band bottom. It takes more than one electron at once, but there the charge +1 lies 0.03 eV higher, so near that a negative U isn't shown. No negative state was found to be stable in the gap.", "Counting from the valence-band top, the study from r²SCAN's energies, in the same gap, has (+2/0) at 1.07 eV.", "At a charge of +2, its nearest B (at first 1.38 Å away) moves about 0.65 Å outwards. At a charge of 0, its nearest B (at first 1.38 Å away) moves about 0.2 Å inwards.", "No run was made at a negative charge, since the search stops where PBEsol shows no level of the defect's own for more electrons, so such a state isn't ruled out."]}, "run_times": {"this_property": ["Our DFT code, r²SCAN single point (28 atoms, 32 k-points): 12 s on 4 vCPUs (AMD EPYC).", "Our DFT code, HSE06 single point with band energies (28 atoms, 50 k-points, bands at 2 k-points): 3.4 min on 16 vCPUs (AMD EPYC).", "Our DFT code, r²SCAN single point with band energies (28 atoms, 54 k-points, bands at 4 k-points): 17 s on 4 vCPUs (AMD EPYC).", "Our DFT code, r²SCAN DFPT Γ-point phonons, permittivity and Born charges with their ground state (28 atoms, 80 k-points, further k-points of its own for the field's response): 3.0 min on 16 vCPUs (AMD EPYC).", "pydefect, finite-size charge corrections, 8 runs: 2 to 3 s each on 4 vCPUs, summing to 18 s.", "Its runs, timed or not, include those on the perfect crystal, and the semilocal search for the defect's structures."]}}